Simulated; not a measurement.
{"formula": "Fe4NiPt5", "space_group": "P4/mmm", "property": "magnetocrystalline anisotropy and orbital moments", "method": {"name": "r²SCAN with spin–orbit coupling, in the projected form, by second variation, summed by tetrahedra", "program": "dft", "known_error": "On 20 ferromagnetic metals in our tests, given their measured structures and orders, it had the measured easy direction for 16 and the anisotropy constant within a factor of two for 10, but another order can reverse its sign. r²SCAN has no unique form for spins that can tilt. On 60 random magnets with small cells, in the DFT code but with smearing, older PAW data and coarser k-meshes, the spin–orbit part in its multicollinear form, which we trust less, differed from the projected form's by a median of 21%, and had the other sign for 6. In the projected form, second variation came within 10% of self-consistent runs for 56 of the 58 of those that had both."}, "notes": ["The anisotropy field is 2K/M, the magnetic hardness is √(K/μ₀M²), and the bound on the energy product is for a coercivity as large as that field.", "With so heavy an element, second variation can be a third off a self-consistent result.", "The anisotropy is for 0 K, and includes the dipolar energy. We haven't tested the orbital moments against measurements.", "An element's sites are numbered as they come in the structure.", "The remaining notes are on the crystal's structure and ground state.", "r²SCAN puts the magnetic metals Cr, Fe and Co too low in energy beside many of their compounds, so one that has been made can seem unstable, most of all where that element is among its competing phases.", "r²SCAN can give a metal moments that are too large, or that the real one lacks, and can choose the wrong order."], "values": {"anisotropy_constant_MJ_per_m3": 8.09, "anisotropy_energy_meV_per_magnetic_atom": 1.4, "easy_axis": "c", "direction_is_clear_of_the_k_point_error": true, "anisotropy_field_T": 16, "magnetic_hardness_parameter": 2.45, "bound_on_the_energy_product_kJ_per_m3": 337, "spin_magnetisation_T": 1.3, "orbital_moments_μB": {"spins along c": {"Fe1": 0.072, "Fe2": 0.068, "Ni": 0.08, "Pt1": 0.072, "Pt2": 0.078, "Pt3": 0.072}, "spins along a": {"Fe1": 0.071, "Fe2": 0.071, "Ni": 0.052, "Pt1": 0.083, "Pt2": 0.095, "Pt3": 0.081}}}, "structure": {"cell": {"a": 2.723, "c": 18.537}, "sites": [["Fe", "2g", 0, 0, 0.1974], ["Fe", "2g", 0, 0, 0.3992], ["Ni", "1a", 0, 0, 0], ["Pt", "1d", 0.5, 0.5, 0.5], ["Pt", "2h", 0.5, 0.5, 0.0973], ["Pt", "2h", 0.5, 0.5, 0.2983]], "relaxed_in": "r²SCAN", "starting_structure": "a calculated one from the Alexandria database"}, "ground_state": {"method": "r²SCAN", "program": "dft", "energy_above_hull_meV_per_atom": 31, "magnetic_order": "ferromagnetic"}, "notes_on_the_results": {"notes": ["Spin–orbit coupling is added to the collinear state by second variation. In r²SCAN the spin moments within atomic spheres are Fe1 3.29, Fe2 3.27, Ni 0.94, Pt1 0.39, Pt2 0.37, Pt3 0.39 μB. The magnetic atoms are taken to be those of Fe1, Fe2 and Ni.", "The easy axis is c. Spins at right angles to it, along a, cost 1.39 meV per magnetic atom more, so K = 8.09 MJ/m³, to within about 0.17 from the k-points and how they are summed.", "In meV per magnetic atom, the energy along a less that along c is made of +1.44 from spin–orbit coupling in second variation with smearing, −0.01 from removing the smearing and −0.04 from the dipolar fields between the atoms (without a sample's shape). Half the change in each element's spin–orbit energy is Fe −0.35, Ni +0.02, Pt +1.59. That splits what two elements cause together equally between them, and would add up to the first part if second order were exact.", "Orbital moments are means over a site's atoms, projected on orthogonalised (Löwdin) atomic orbitals, in second variation, and positive where parallel to the atom's spin.", "The dipolar part is summed over the spin density of the run without spin–orbit coupling. It leaves out each atom's field on itself, taking an atom to be all the points that lie nearest to it.", "In its projected form, r²SCAN sees the spin density only along the direction that is being tested, so a tilt of the spins away from that direction has no exchange field.", "By the DFT code's own check, the state without spin–orbit coupling may be unstable. No lower one was sought, and it could have another anisotropy.", "The finest k-mesh has 8,748 points. The directions' energies are summed on it by tetrahedra, which have no smearing but converge more slowly with the k-mesh. The density, the spin and orbital moments and the elements' shares have a Gaussian smearing of 0.1 eV. The PAW data and the cutoff, of 627 eV, are the defaults of the DFT code."]}, "run_times": {"this_property": ["r²SCAN single point (10 atoms, 324 k-points, spin-polarised): 47 s on 4 vCPUs (Intel Xeon).", "NumPy and SciPy, dipolar sum over the spin density: 8 s on 4 vCPUs (Intel Xeon).", "r²SCAN single point with force-theorem magnetic anisotropy, continued from the converged state, 3 runs (10 atoms, 324 k-points, spin-polarised): from 2.5 min to 14 min (8,748-point k-mesh for the non-self-consistent bands) on 4 vCPUs (Intel Xeon), summing to 24 min.", "Together these used 99 vCPU-minutes."]}}